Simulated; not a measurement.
{"formula": "Pd5Se2", "space_group": "C2/c", "property": "Bader charges", "method": {"name": "r²SCAN, with Bader's analysis of the density", "program": "our DFT code", "known_error": "In our tests on over 100 crystals, our DFT code's and VASP's mean charges of an element differed by 0.01 e in the median, and by about 0.3 e at most, in perchlorates, where our DFT code's match a calculation with all the electrons."}, "notes": ["Sites are numbered by element in the order of the structure's list, and are given only where an element's atoms differ by 0.05 e or more.", "A Bader charge is not an oxidation state: in a salt it's usually smaller, and in an alloy it also counts how the atoms share the space.", "Our own script averages the atoms' charges, and gives any maximum of the density on a bond between two like atoms of a non-metal or metalloid to those atoms.", "Electrons between the atoms, as in an electride, count as an atom's unless the density has a maximum there."], "structure": {"cell": {"a": 13.715, "b": 6.074, "c": 5.536, "beta": 94.31}, "sites": [["Pd", "4e", 0, 0.1591, 0.25], ["Pd", "8f", 0.1024, 0.4484, 0.9536], ["Pd", "8f", 0.2198, 0.1538, 0.2577], ["Se", "8f", 0.1155, 0.1726, 0.6312]], "relaxed_in": "r²SCAN", "starting_structure": "a calculated one from the Alexandria database"}, "values": {"mean_charges_e": {"Pd": 0.06, "Se": -0.15}, "charges_of_unlike_sites_e": {"Pd1": 0.1, "Pd2": 0.0, "Pd3": 0.09}, "mean_basin_volumes_Å3": {"Pd": 16.3, "Se": 16.7}}, "ground_state": {"method": "r²SCAN", "program": "our DFT code", "energy_above_hull_meV_per_atom": 38, "magnetic_order": "none"}, "run_times": {"this_property": ["Our DFT code, r²SCAN single point with Bader charges (14 atoms, 384 k-points): 33 s on 16 vCPUs (AMD EPYC)."]}}